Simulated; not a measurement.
{"formula": "Y2FeGaC", "space_group": "P4/mmm", "property": "plasma frequency and Fermi velocity", "method": {"name": "r²SCAN", "program": "The DFT code and BoltzTraP2 26.3.1", "known_error": "In our tests on 28 metals, its plasma frequencies missed the measured ones by 13% in the median and were mostly too high, most of all in the magnets Fe and FeSn, at 1.7 and 2.6 times the measured."}, "notes": ["BoltzTraP2 interpolated the bands from 1267 irreducible k-points. The sums over the Fermi surface are at 300 K, without spin–orbit coupling. The plasma frequency is Drude's, unscreened. All electrons are taken to have one mean free path λ, which isn't calculated. Correlations that make electrons heavier are left out.", "These are the figures of the magnetic order that is given, and can change much with that order.", "The remaining notes are on the crystal's structure and ground state.", "r²SCAN puts the magnetic metals Cr, Fe and Co too low in energy beside many of their compounds, so one that has been made can seem unstable, most of all where that element is among its competing phases.", "r²SCAN can give a metal moments that are too large, or that the real one lacks, and can choose the wrong order."], "structure": {"cell": {"a": 4.98, "c": 3.756}, "sites": [["Y", "2e", 0, 0.5, 0.5], ["Fe", "1a", 0, 0, 0], ["Ga", "1c", 0.5, 0.5, 0], ["C", "1b", 0, 0, 0.5]], "relaxed_in": "r²SCAN", "starting_structure": "a calculated one from the Alexandria database"}, "values": {"plasma_frequency_eV": 2.96, "rms_fermi_velocity_1e5_m_per_s": 3.95, "resistivity_times_mean_free_path_1e-16_ohm_m2": 23.0, "lowest_plasma_frequency_eV": 2.95, "highest_plasma_frequency_eV": 3.0, "resistivity_times_mean_free_path_along_best_axis_1e-16_ohm_m2": 22.7, "resistivity_times_mean_free_path_along_worst_axis_1e-16_ohm_m2": 23.7}, "ground_state": {"method": "r²SCAN", "program": "dft", "energy_above_hull_meV_per_atom": 30, "magnetic_order": "antiferromagnetic"}, "notes_on_the_results": {"notes": ["The plasma frequency is 2.95 eV in the ab plane and 3.00 along c, with a root mean square of 2.96. On their own k-mesh, these sums have 0.40 states per eV and atom at the Fermi level.", "The resistivity times λ is 22.7 × 10⁻¹⁶ Ω m² in the ab plane and 23.7 along c, with a harmonic mean of 23.0."]}, "run_times": {"this_property": ["r²SCAN single point with band energies, 8 runs (10 atoms, 512 k-points, spin-polarised): from 17 s (bands at 74 k-points) to 37 s (bands at 633 k-points) on 16 vCPUs (AMD EPYC), summing to 4.1 min.", "BoltzTraP2, band interpolation and Boltzmann transport, 4 runs (10 atoms, 8 bands): from 5 s (74 irreducible k-points) to 15 s (1,267 irreducible k-points) on 4 vCPUs (AMD EPYC), summing to 32 s.", "Together these used 67 vCPU-minutes."]}}